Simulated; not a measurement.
{"formula": "Cs2As3", "space_group": "Fmmm", "property": "band gap", "method": {"name": "HSE06, without phonons or spin–orbit coupling, but for the values that name the coupling", "program": "dft"}, "notes": ["Coordinates of k are in the reciprocal axes of the conventional cell."], "values": {"band_gap_eV": 0.91, "gap_type": "indirect", "valence_top_at": "zone-boundary point k = (0, 1, 0)", "conduction_bottom_at": "zone-boundary point k = (1, 0, 0)", "least_direct_gap_eV": 1.0, "least_direct_gap_at": "zone-boundary point k = (0, 1, 0)", "band_gap_with_spin_orbit_eV": 0.91}, "structure": {"cell": {"a": 9.569, "b": 10.469, "c": 15.51}, "sites": [["Cs", "8f", 0.25, 0.25, 0.25], ["Cs", "8h", 0, 0.2275, 0], ["As", "8i", 0, 0, 0.3455], ["As", "16n", 0.2149, 0, 0.4233]], "relaxed_in": "r²SCAN+rVV10", "starting_structure": "a calculated one from the Materials Project"}, "ground_state": {"method": "r²SCAN+rVV10", "program": "dft", "energy_above_hull_meV_per_atom": 0, "band_gap_eV": 0.66, "magnetic_order": "none"}, "notes_on_the_results": {"notes": ["Spin–orbit coupling doesn't change the gap in r²SCAN on this structure, and so is taken not to change HSE06's."], "on_the_method": {"known_error": "In our tests on 27 semiconductors to which it gave under 1 eV, HSE06 missed the measured gap by 0.2 eV on average."}}, "run_times": {"this_property": ["HSE06 single point with band energies (10 atoms, 45 k-points, bands at 5 k-points): 36 s on 16 vCPUs (AMD EPYC).", "r²SCAN single point, 2 runs (10 atoms): 9 s (32 k-points) and 16 s (96 k-points) on 4 vCPUs (AMD EPYC).", "r²SCAN single point with band energies (10 atoms, 75 k-points, bands at 62 k-points): 10 s on 16 vCPUs (AMD EPYC).", "r²SCAN single point with band energies, 2 runs (10 atoms, 75 k-points): 12 s (bands at 10 k-points) and 13 s (bands at 5 k-points) on 4 vCPUs (AMD EPYC).", "r²SCAN+SOC single point with band energies (10 atoms, 45 k-points, with a search for the band edges over many further k-points): 24 s on 16 vCPUs (AMD EPYC).", "Together these used 22 vCPU-minutes.", "Of these, the runs added for a study of the band edges with spin–orbit coupling (methods run: r²SCAN, r²SCAN+SOC) used 12 vCPU-minutes.", "A calculation may also rest on runs that weren't added for it."]}}